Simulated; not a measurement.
{"formula": "Cs3InO3", "space_group": "P2_1/c", "property": "Bader charges", "method": {"name": "r²SCAN+rVV10, with Bader's analysis of the density", "program": "our DFT code", "known_error": "In our tests on over 100 crystals, our DFT code's and VASP's mean charges of an element differed by 0.01 e in the median, and by about 0.3 e at most, in perchlorates, where our DFT code's match a calculation with all the electrons."}, "notes": ["A Bader charge is not an oxidation state: in a salt it's usually smaller, and in an alloy it also counts how the atoms share the space.", "Our own script averages the atoms' charges, and gives any maximum of the density on a bond between two like atoms of a non-metal or metalloid to those atoms.", "The remaining notes are on the crystal's structure and ground state.", "The gap in r²SCAN+rVV10 is typically 20 to 30% too narrow, by our tests."], "values": {"mean_charges_e": {"Cs": 0.8, "In": 1.67, "O": -1.35}, "mean_basin_volumes_Å3": {"Cs": 33.7, "In": 16.0, "O": 18.2}}, "structure": {"cell": {"a": 8.149, "b": 7.226, "c": 11.713, "beta": 95.13}, "sites": [["Cs", "4e", 0.045, 0.1184, 0.1558], ["Cs", "4e", 0.3524, 0.1709, 0.9294], ["Cs", "4e", 0.3751, 0.6789, 0.8063], ["In", "4e", 0.1565, 0.5833, 0.0676], ["O", "4e", 0.0991, 0.0528, 0.4077], ["O", "4e", 0.2497, 0.6596, 0.5412], ["O", "4e", 0.2901, 0.0617, 0.6928]], "relaxed_in": "r²SCAN+rVV10", "starting_structure": "a calculated one from the Materials Project"}, "ground_state": {"method": "r²SCAN+rVV10", "program": "our DFT code", "energy_above_hull_meV_per_atom": 0, "magnetic_order": "none"}, "notes_on_the_results": {"notes": ["The remaining notes are on the crystal's structure and ground state.", "An estimate puts this formula's other structure higher. It rests on a stored DFT result in ABINIT's r²SCAN, shifted by a fit to the scale of our DFT code's r²SCAN+rVV10. Only the shift depends on a structure that a learned potential relaxed."]}, "run_times": {"this_property": ["Our DFT code, r²SCAN+rVV10 single point with Bader charges (28 atoms, 60 k-points): 33 s on 16 vCPUs (AMD EPYC)."]}}